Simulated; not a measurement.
{"formula": "Lu3ScO6", "space_group": "R-3", "property": "point defect", "of": {"defect": "Lu vacancy"}, "method": {"name": "r²SCAN supercell at one k-point, searched from several starting structures in PBEsol, corrected for its size, and set against HSE06's band edges", "program": "VASP 6.6.1, with our DFT code for the band edges and the permittivity, and pydefect 0.10.1 for the correction"}, "notes": ["Charges from +3 to −3 were calculated, in a supercell of 80 atoms whose images lie 10.8 Å apart. There, at one mean-value k-point, away from Γ, VASP relaxed 71 defect structures with PBEsol, and then, with r²SCAN, the best at each charge that the defect held. A relaxation stops, often at its first step in the second functional, once it is predicted to gain under 4 meV more in the first or 8 meV in the second, and that gain is counted. One that runs out of steps may have up to 50 meV left. The size correction (after Kumagai and Oba) uses a static permittivity of 11.4 to 13.1 by axis.", "At a charge of −1 or above, the vacancy's holes can bond the anions around it in many ways. So further starting structures brought those anions together, or moved one towards the empty site. The most promising new structures, if any, were also relaxed in r²SCAN, and count where it finds them clearly lower. A still lower one isn't ruled out.", "Each charge's spin was chosen at a k-point that splits degenerate levels, and in PBEsol unless another came close there, so a higher one may be the true one. Only the nearest neighbours are listed, so longer bonds may be left out.", "The remaining notes are on the crystal's structure and ground state.", "The gap in r²SCAN is typically 20 to 30% too narrow, by our tests."], "caution": "Some of these results are doubtful; see the notes after them.", "values": {"stable_charges": null, "transition_levels": null, "formation_energy_with_fermi_level_at_valence_band_top_eV": null, "formation_energy_with_fermi_level_in_mid_gap_eV": null}, "structure": {"cell": {"a": 9.266, "c": 10.786}, "sites": [["Lu", "18f", 0.0411, 0.2666, 0.2062], ["Sc", "3a", 0, 0, 0], ["Sc", "3b", 0, 0, 0.5], ["O", "18f", 0.0258, 0.2112, 0.4024], ["O", "18f", 0.0279, 0.1865, 0.8771]], "relaxed_in": "r²SCAN", "starting_structure": "a guess, made by putting other elements into another crystal's structure, and relaxing or resizing it with learned potentials"}, "ground_state": {"method": "r²SCAN", "program": "our DFT code", "energy_above_hull_meV_per_atom": 0, "magnetic_order": "none"}, "notes_on_the_results": {"notes": ["The band edges are HSE06's, by our DFT code, 6.0 eV apart. Aligned by the mean electrostatic potential, HSE06's valence-band top lies 0.88 eV below r²SCAN's, and its conduction-band bottom 0.29 eV above r²SCAN's, whose gap is 4.78 eV with the supercell's settings. Unless it is said below, a deep level stays put while those edges move, so its depth changes by that edge's shift.", "The defect's levels aren't settled, since r²SCAN puts Lu's 4f levels so high that they make much of the valence-band top, and would take a hole that belongs elsewhere.", "What follows is what came out all the same, and none of it is settled. As the Fermi level rises through the gap, the defect's charge goes from +3 to +1, then 0, then −2, then −3. (+3/+1) lies 0.53 eV above the valence-band top and 5.42 eV below the conduction-band bottom. It takes more than one electron at once, but there the charge +2 lies 0.03 eV higher, so near that a negative U isn't shown. (+1/0) lies 1.01 eV above the valence-band top and 4.94 eV below the conduction-band bottom. (0/−2) isn't settled: it comes out 1.41 eV above the valence-band top and 4.54 eV below the conduction-band bottom, but would move towards the trapped hole's level by as much as that one is too deep, divided by its change of charge. The crossing (0/−3) doesn't depend on that, and lies 1.58 eV above the valence-band top. (−2/−3) lies 1.93 eV above the valence-band top and 4.02 eV below the conduction-band bottom: its hole traps itself on a single O (one with 2 Lu and 1 Sc neighbours). That comes from the closed shell's own orbital, counted from the band edge, which avoids the self-interaction that spreads such a carrier. This level moves with that edge, so HSE06's shift is no part of its depth.", "At a charge of −3, its 6 nearest O (at first 2.16 to 2.29 Å away) move by 0.1 to 0.4 Å outwards. At a charge of 0, with one unpaired electron and 85% of the atoms' spin on two O, one O atom nearby moves 1.5 Å, and then has 1 O at 1.39 Å. At a charge of +1, one O atom nearby moves 2.2 Å, into the empty site, and then has 2 O at 1.49 Å. At a charge of +3, with two unpaired electrons and 59% of the atoms' spin on four O, one O atom nearby moves 1.9 Å, into the empty site, and then has 2 O at 1.38 to 1.45 Å. At a charge of −2 the defect has the trapped hole. 69% of its orbital is on one O, with 6% on another O nearby. The first O's bond to Sc, of 2.01 Å, lengthens by 0.16 Å, and its 2 bonds to Lu, of 2.13 Å, lengthen by 0.09 Å.", "Formation energy, not settled: 2.02 eV with the Fermi level in mid-gap (4.11 eV at the valence-band top and −6.91 eV at the conduction-band bottom), under the conditions of growth that favour the defect most, with a chemical potential, counted from the element at 0 K, of −8.00 eV for Lu, in equilibrium with O₂ gas at 1000 K and 1 bar and solid Sc₂O₃ from the Materials Project. Under the conditions that favour it least, it costs 8.00 eV more. Where the energy is below zero, the defect would form until it had moved the Fermi level.", "At a charge of −2 the defect can capture an electron from the conduction-band bottom, which frees 4.02 eV. Its luminescence isn't settled, since its levels aren't, so these numbers are only for information. The atoms then move, by 2.7 amu^½ Å in mass-weighted distance, and give 1.10 eV to phonons, so the emission peaks at 2.92 eV. Of that relaxation, 0.36 eV is the correction for the cell's size, mostly for the ions' polarisation beyond it. The motion and its forces are only those within the cell. By the forces that set off that motion, the phonons' mean energy is 54 meV, and so the Huang–Rhys factor is 20. That makes the band 0.58 eV wide at half its height in the cold, and 0.65 eV at 300 K. The two states' parabolas cross 1.9 eV up, which is the classical barrier to capture without light. Any error in HSE06's gap passes into these energies."], "on_the_method": {"known_error": "This sort of defect wasn't checked systematically, but donors' levels deeper than 0.1 eV were 0.4 eV from measured ones on average, and anion vacancies' 0.6 eV; formation energies were 0.5 eV off for Schottky and Frenkel pairs, nearly all in halides, and a like calculation of neutral oxygen vacancies was 0.8 eV off."}}, "run_times": {"this_property": ["Our DFT code, r²SCAN single point (20 atoms, 54 k-points): 12 s on 4 vCPUs (AMD EPYC).", "Our DFT code, HSE06 single point (20 atoms, 3×3×3 k-mesh): 44 s on 16 vCPUs (AMD EPYC).", "Our DFT code, r²SCAN single point with band energies (20 atoms, 81 k-points, bands at 4 k-points): 15 s on 4 vCPUs (AMD EPYC).", "Our DFT code, r²SCAN DFPT Γ-point phonons, permittivity and Born charges with their ground state (20 atoms, 54 k-points, further k-points of its own for the field's response): 61 s on 16 vCPUs (AMD EPYC).", "pydefect, finite-size charge corrections, 85 runs: 2 to 4 s each on 4 vCPUs, summing to 3.2 min.", "Its runs, timed or not, include those on the perfect crystal, and any on an element, but not those behind its hull of competing phases."]}}